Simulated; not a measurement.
{"material": "amorphous Fe₈₇P₁₃", "nominal_atomic_percent": {"Fe": 87.0, "P": 13.0}, "how_its_cells_were_made": "The learned potential PET-OMat-S 1.0 cooled 4 melts of about 100 atoms (starting temperature 1600 to 1700 K) at 18 to 53 K/ps, with its pressure corrected to DFT's, to 45% of their starting temperature, and then to 300 K in a few ps. VASP, in r²SCAN at one k-point, with collinear spin from a ferromagnetic start, then relaxed each glass's atoms and volume at 0 K. So fast a quench leaves more disorder than a real glass has, and the composition may really crystallise or unmix.", "cell": "Number 2 of 4. One cell's values scatter about the glass's.", "atoms_in_the_cell": {"Fe": 85, "P": 12}, "structure": {"method": "A learned potential's quench, relaxed in r²SCAN by VASP.", "cubic_cell_side_angstrom": 10.536, "positions_angstrom": {"Fe": [[9.36, 2.67, 6.17], [1.18, 0.06, 7.58], [0.1, 5.93, 10.18], [0.4, 8.54, 8.93], [4.39, 7.01, 0.53], [5.76, 8.76, 9.46], [2.79, 10.21, 2.17], [2.66, 5.89, 6.9], [7.07, 4.67, 3.32], [9.54, 10.37, 1.47], [2.41, 5.59, 0.35], [6.03, 6.34, 9.41], [1.44, 1.72, 2.05], [9.43, 3.7, 10.32], [3.37, 3.4, 1.34], [1.78, 8.08, 6.85], [0.55, 6.71, 2.37], [2.68, 3.19, 4.17], [7.01, 7.02, 0.95], [9.57, 7.94, 0.77], [1.58, 2.98, 10.37], [1.4, 9.01, 4.39], [6.58, 8.61, 4.25], [7.88, 2.05, 8.48], [8.83, 5.22, 5.67], [5.29, 2.8, 7.93], [7.17, 3.78, 6.61], [1.34, 4.32, 8.4], [6.27, 2.44, 2.44], [9.38, 4.23, 8.01], [5.47, 9.68, 6.58], [5.54, 0.6, 8.95], [0.11, 0.42, 5.32], [0.0, 6.9, 5.01], [4.0, 1.24, 6.38], [9.03, 2.69, 2.2], [8.37, 6.77, 3.54], [3.3, 3.64, 6.73], [0.35, 2.61, 4.1], [7.8, 2.42, 4.38], [3.79, 9.34, 0.17], [10.26, 6.57, 7.47], [5.33, 3.02, 5.17], [2.33, 0.81, 4.44], [4.11, 9.21, 4.05], [5.37, 4.9, 1.09], [6.51, 6.12, 5.32], [3.08, 5.44, 2.61], [1.4, 2.27, 6.42], [4.06, 1.59, 2.87], [7.53, 9.88, 7.85], [3.36, 9.96, 8.42], [0.77, 4.56, 6.0], [8.92, 5.42, 1.5], [9.49, 10.39, 9.35], [3.44, 1.24, 0.18], [1.79, 8.02, 0.23], [4.51, 7.51, 5.86], [5.19, 5.29, 7.29], [8.4, 7.98, 8.95], [2.95, 7.82, 2.35], [2.56, 6.92, 4.59], [5.52, 0.43, 1.11], [7.7, 5.95, 7.61], [7.78, 1.53, 0.28], [5.16, 6.72, 3.21], [7.44, 0.3, 2.69], [4.16, 5.19, 4.99], [7.52, 9.67, 0.17], [9.54, 8.99, 3.85], [5.5, 2.61, 10.45], [5.46, 8.82, 2.0], [10.01, 9.0, 6.65], [0.75, 4.16, 1.79], [8.04, 10.39, 5.27], [6.66, 1.33, 6.53], [9.62, 4.6, 3.62], [6.91, 4.12, 9.2], [5.72, 0.58, 4.36], [8.19, 7.78, 5.98], [3.93, 4.39, 9.32], [0.11, 2.06, 8.61], [2.82, 1.95, 8.52], [3.98, 7.43, 8.43], [1.38, 0.06, 10.2]], "P": [[9.35, 0.66, 7.21], [1.28, 5.09, 3.9], [7.82, 8.67, 2.27], [7.37, 3.73, 0.98], [3.11, 9.65, 6.05], [9.49, 0.89, 3.52], [4.73, 3.96, 3.14], [8.39, 5.88, 9.8], [10.25, 1.64, 0.31], [0.8, 9.05, 2.1], [1.79, 6.67, 8.83], [6.24, 7.65, 7.42]]}}, "density": {"method": "The volume that VASP's r²SCAN gave after the learned potential's quench.", "known_error": "Against 31 measured amorphous metals it was 3% high on average, and its root-mean-square error in a change was 9%.", "g_per_cm3": 7.27}}